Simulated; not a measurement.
{"formula": "RbSrPuCl6", "space_group": "P-31c", "property": "refractive index and optical absorption", "method": {"name": "r²SCAN+rVV10 by independent particles, moved to HSE06's gap, without excitons, local fields, phonons or spin–orbit coupling", "program": "dft", "known_error": "We have no test on magnets, and in our tests on 54 other crystals with direct gaps over 1.2 eV, it missed the refractive index measured below the gap by 3% on average."}, "notes": ["Spin–orbit coupling, which is left out, splits a partly filled f shell, and may change the gap and this spectrum markedly.", "The onsets share the error of HSE06's gap. We have no test on such magnets, and in our tests on four magnetic dioxides of actinides HSE06 missed the measured gap by 0.3 eV on average.", "The remaining notes are on the crystal's structure and ground state.", "A partly filled 5f shell has several states in r²SCAN, and a calculation can end in one that is up to 0.1 eV per atom above the lowest, with another gap and another ranking of the magnetic orders.", "r²SCAN puts the filled 5f levels of plutonium too high and the empty ones too low, so the real gap may be much wider than r²SCAN's, as it was by 1.5 to 2 eV in our tests of three dioxides.", "With spin–orbit coupling a gap in r²SCAN+rVV10 is usually too narrow, so it needn't be nearer the real one than the gap without.", "r²SCAN+rVV10 can choose the wrong magnetic order, or give one to a crystal that really has none."], "caution": "Some of these results are doubtful; see the notes after them.", "values": {"refractive_index_at_long_wavelengths": 1.58, "electronic_permittivity": 2.49, "refractive_index_at_589_nm": 1.59, "refractive_index_at_589_nm_by_polarisation": {"across c": 1.6, "along c": 1.57}, "birefringence_at_long_wavelengths": 0.026, "birefringence_at_589_nm": 0.027, "abbe_number": 55, "onset_of_direct_absorption_at_1_per_μm_eV": 6.09, "onset_above_band_gap_eV": 2.38, "onset_of_direct_absorption_at_10_per_μm_eV": 6.34, "direct_absorption_at_589_nm_per_μm": 0, "efficiency_of_an_ideal_solar_cell_0.5_μm_thick_by_direct_absorption_percent": 0.0}, "structure": {"cell": {"a": 7.451, "c": 12.915}, "sites": [["Rb", "2b", 0, 0, 0], ["Sr", "2c", "1/3", "2/3", 0.25], ["Pu", "2d", "2/3", "1/3", 0.25], ["Cl", "12i", 0.0158, 0.3779, 0.6324]], "relaxed_in": "r²SCAN+rVV10", "starting_structure": "a calculated one from the Alexandria database"}, "ground_state": {"method": "r²SCAN+rVV10", "program": "dft", "energy_above_hull_meV_per_atom": 77, "magnetic_order": "ferromagnetic", "kind_of_order_is_decided_in_this_method": false}, "notes_on_the_results": {"notes": ["Every transition is moved up by 2.58 eV, which makes the least direct gap 3.72 eV, as in HSE06. That is also its band gap, to within 0.02 eV.", "The transition across r²SCAN+rVV10's least direct gap, at M, is forbidden or nearly so: its Kane energy 2|p|²/m is under 0.01 eV. No transition at that point up to 3.0 eV higher has a mean Kane energy of 1 eV.", "Direct absorption that is under 1 per μm, but can still matter in a thick piece, begins at the least direct gap of 3.72 eV.", "The polarisations' onsets lie close together: their spread, from where one reaches 1 per μm to where all do, is 0.02 eV.", "Up to 11 eV, the mean ε₂, smoothed by 0.1 eV, has 5 peaks, of which the lowest in energy and the most prominent are 1.1 at 6.5 eV, 0.88 at 8.2 eV, 2.5 at 9.4 eV and 2.7 at 10.0 eV.", "The shift exceeds the gap that it corrects, so the strength of the absorption near the edge is uncertain. Where that absorption is strong, the index is uncertain too, even at long wavelengths. In a magnet one shift for all transitions is crude, and those within an ion's own shell, which colour many such crystals, are missing. Its magnetic order, with its orbitals, has less symmetry than the given structure, and so adds to any difference between polarisations. Domains, or warmth, would average that part out. With Pu, spin–orbit coupling could lower the edge by anything from almost nothing to about 1.2 eV, and no value from this spectrum is corrected for that. If p, d or f levels of Pu form a band edge, spin–orbit coupling mixes them, which can brighten a weak or forbidden transition, though not one that parity forbids. r²SCAN+rVV10 misplaces the f levels of Pu, so the transitions from or to them are unreliable.", "The remaining notes are on the crystal's structure and ground state.", "The ground state's moments on plutonium are the spins alone, without the orbital moments that spin–orbit coupling brings. The real moments on plutonium, and their order, may be quite different, or they may vanish.", "The magnetic order is undecided, since the lowest states are too close to rank with confidence. The spins lie 7.4 Å or more apart and hardly couple, so they would be paramagnetic at all but the lowest temperatures.", "A distortion to a lower symmetry strains the crystal by up to 0.4% and shifts atoms by up to 0.03 Å, which is averaged out in the structure that is given."]}, "run_times": {"this_property": ["HSE06 single point with band energies, 2 runs (18 atoms, 18 k-points, bands at 4 k-points, spin-polarised): 6.6 to 9.2 min each on 32 vCPUs (Intel Xeon).", "PBEsol+U single point, 2 runs (18 atoms, 4 k-points, spin-polarised): 24 to 43 s each on 4 vCPUs (Intel Xeon).", "PBEsol+U search for the lowest filling of the orbitals (18 atoms, 4 k-points, spin-polarised, light settings): 2.1 min on 4 vCPUs (Intel Xeon).", "r²SCAN+rVV10 single point with independent-particle optics, 2 runs (18 atoms, 60 k-points, spin-polarised): 2.8 min (1 k-point for the optics, 64 empty bands) and 24 min (140 empty bands, k·p interpolation between the k-points) on 16 vCPUs (Intel Xeon).", "Together these used 16 vCPU-hours."]}}